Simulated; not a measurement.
{"formula": "SnSb3As", "space_group": "Cc", "property": "effective masses", "method": {"name": "r²SCAN+rVV10 without spin–orbit coupling or phonons, as the bare bands' conductivity masses, averaged over each edge's carriers at 300 K", "program": "The DFT code and BoltzTraP2 26.3.1", "known_error": "In our tests against HSE06 with spin–orbit coupling, r²SCAN's mean masses were 8% off for the electrons of 12 semiconductors and 13% off for the holes of nine, which were mostly too light."}, "notes": ["A carrier's mass is the harmonic mean over directions.", "The distance to the next band is the least at one k-point, among the states within 0.1 eV of the edge.", "Spin–orbit coupling on its heavy atoms can change the masses markedly.", "Coordinates of k are in the reciprocal axes of the conventional cell."], "caution": "The crystal's structure or ground state is in some doubt; see the notes after the results.", "structure": {"cell": {"a": 11.936, "b": 6.609, "c": 7.99, "beta": 100.74}, "sites": [["Sn", "4a", 0, 0.0798, 0], ["Sb", "4a", 0.0316, 0.3911, 0.2544], ["Sb", "4a", 0.2206, 0.3428, 0.7385], ["Sb", "4a", 0.3624, 0.3245, 0.1723], ["As", "4a", 0.1785, 0.1403, 0.4455]], "relaxed_in": "r²SCAN+rVV10", "starting_structure": "a calculated one from the Alexandria database"}, "values": {"electron_mass_mₑ": 0.18, "electron_masses_by_direction_mₑ": {"at 5° from [101]": 0.075, "at 22° from c": 0.48, "along b": 0.74}, "electron_density_of_states_mass_mₑ": 0.31, "effective_density_of_conduction_states_at_300_K_per_cm3": 4.4e+18, "conduction_bottom_at": "zone-boundary point k = (1, 0, 0)", "distance_to_the_next_conduction_band_eV": 0.73, "hole_mass_mₑ": 0.54, "hole_masses_by_direction_mₑ": {"along b": 0.32, "at 7° from the normal to the bc plane": 0.56, "at 7° from c": 1.5}, "hole_density_of_states_mass_mₑ": 0.8, "effective_density_of_valence_states_at_300_K_per_cm3": 1.8e+19, "valence_top_at": "near k = (0.02, 0, −0.13)", "distance_to_the_next_valence_band_eV": 0.13}, "ground_state": {"method": "r²SCAN+rVV10", "program": "dft", "energy_above_hull_meV_per_atom": 86, "magnetic_order": "none"}, "notes_on_the_results": {"notes": ["The remaining notes are on the crystal's structure and ground state.", "In r²SCAN+rVV10, a gap as narrow as this crystal's is often half the real one, or less."]}, "run_times": {"this_property": ["r²SCAN+rVV10 single point with band energies, 6 runs (10 atoms, 72 k-points): from 11 s (bands at 28 k-points) to 34 s (bands at 320 k-points) on 16 vCPUs, summing to 2.4 min.", "r²SCAN+rVV10 single point with band energies (10 atoms, 72 k-points, bands at 1 k-point): 16 s on 4 vCPUs (AMD EPYC).", "BoltzTraP2, band interpolation and Boltzmann transport (10 atoms, 4 bands, 596 irreducible k-points): 31 s on 4 vCPUs (AMD EPYC).", "Together these used 41 vCPU-minutes."]}}